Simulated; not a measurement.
{"material": "amorphous Si₉₄N₆ at 2.399 g/cm³", "nominal_atomic_percent": {"N": 6.0, "Si": 94.0}, "how_its_cells_were_made": "Learned potentials (NEPs) cooled 6 melts of about 100 atoms (starting temperature 2000 to 2200 K) at 3.7 to 14 K/ps, at the stated density. Of several coolings of each, the amorphous one of lowest energy was annealed by the learned potential PET-MAD. The amorphous ones were 6 from NEP89. VASP, in r²SCAN+rVV10 without spin, then relaxed each glass's atoms at 0 K. Springs hindered gas molecules from forming while it was hot. The density is an input. So fast a quench leaves far more dangling bonds than a real film has, and the composition may really crystallise or unmix.", "cell": "Number 4 of 6. One cell's values scatter about the glass's.", "atoms_in_the_cell": {"N": 6, "Si": 94}, "structure": {"method": "A learned potential's quench, last relaxed in r²SCAN+rVV10 by our DFT code.", "cubic_cell_side_angstrom": 12.354, "positions_angstrom": {"N": [[7.18, 10.06, 7.86], [9.0, 12.13, 8.6], [1.5, 8.9, 11.66], [12.22, 11.61, 3.19], [6.33, 0.46, 8.26], [4.72, 5.7, 12.1]], "Si": [[1.41, 1.63, 4.13], [4.93, 8.69, 5.7], [6.48, 3.14, 1.61], [5.83, 2.41, 11.83], [2.36, 3.82, 10.55], [4.51, 9.82, 0.95], [4.07, 0.95, 0.11], [1.1, 8.33, 4.62], [4.11, 10.85, 5.6], [4.75, 3.57, 3.15], [9.35, 3.18, 9.57], [6.26, 6.46, 0.12], [7.72, 4.68, 5.14], [11.25, 2.99, 0.72], [11.14, 12.34, 11.08], [7.64, 2.49, 5.97], [9.99, 1.9, 6.13], [0.4, 1.49, 8.02], [3.25, 5.76, 0.73], [7.12, 9.33, 6.24], [4.46, 9.14, 11.01], [7.43, 12.07, 1.07], [1.16, 0.37, 6.11], [10.14, 9.33, 9.45], [1.08, 0.15, 2.29], [1.34, 5.53, 11.74], [5.16, 11.97, 1.7], [11.99, 4.72, 4.74], [6.05, 2.13, 7.82], [4.82, 0.14, 4.08], [8.08, 10.02, 0.18], [2.36, 2.5, 0.21], [7.28, 0.73, 11.36], [7.67, 4.81, 9.31], [1.55, 10.12, 8.42], [2.78, 3.91, 2.03], [9.91, 9.74, 2.9], [4.6, 7.41, 3.69], [10.52, 11.97, 3.29], [9.79, 5.71, 4.47], [2.51, 10.64, 1.96], [4.28, 5.18, 10.45], [5.83, 3.54, 9.79], [7.04, 5.54, 7.19], [7.87, 4.87, 0.93], [3.68, 7.37, 7.28], [1.2, 5.29, 3.07], [10.73, 6.86, 0.87], [9.62, 4.05, 11.73], [6.99, 0.85, 4.44], [10.28, 7.34, 6.1], [3.49, 0.64, 9.35], [1.26, 7.51, 10.61], [2.06, 3.13, 8.25], [7.68, 6.88, 10.54], [8.22, 7.51, 7.12], [0.38, 1.1, 0.19], [1.27, 8.96, 1.05], [0.28, 4.51, 7.06], [9.95, 6.33, 11.13], [12.03, 6.69, 7.53], [11.5, 2.53, 4.35], [1.43, 8.12, 6.96], [2.43, 7.25, 2.52], [7.56, 11.75, 7.69], [9.02, 6.39, 2.31], [3.55, 7.31, 9.67], [11.19, 8.98, 4.71], [10.22, 1.86, 2.52], [0.27, 10.98, 4.78], [5.69, 12.23, 9.8], [3.66, 2.14, 4.65], [10.28, 10.22, 11.65], [12.24, 5.12, 1.17], [2.9, 11.74, 7.39], [5.83, 8.15, 1.88], [7.87, 8.89, 9.05], [7.93, 11.37, 5.41], [10.17, 11.91, 5.74], [8.08, 8.56, 2.1], [2.31, 12.32, 11.25], [11.0, 3.03, 7.91], [4.03, 3.0, 6.89], [4.72, 5.3, 6.63], [6.54, 10.06, 10.63], [12.35, 11.84, 9.1], [5.5, 5.36, 4.41], [2.37, 10.07, 10.65], [11.3, 9.09, 1.11], [7.94, 1.52, 2.44], [9.15, 0.86, 9.98], [10.41, 11.22, 8.03], [11.45, 7.4, 9.64], [2.4, 10.19, 4.22]]}}, "density": {"method": "It's an input.", "g_per_cm3": 2.4}, "pressure": {"method": "The static pressure at that density, in r²SCAN+rVV10 by our DFT code.", "known_error": "It was within 1.5 GPa of VASP's in 19 films. It depends on the quench, and isn't a prediction of a deposited film's stress.", "gpa": 0.7}, "thermal_conductivity": {"method": "Calculated by the harmonic theory of Allen and Feldman, in r²SCAN+rVV10 without spin, by our plane-wave PAW DFT code. That relaxed the cell's atoms again at its volume, to 0.003 eV/Å, and found its force constants by perturbation theory, at 500 eV and the k-point (¼, ¼, ¼). They were interpolated to 4×4×4 wavevectors. The long-ranged forces of the Born charges are left out in this cell, where the filled and empty levels at that k-point, which may be a defect's, lie within 0.5 eV, and the levels there are smeared by 0.05 eV. A mode's diffusivity sums its couplings to the others by the heat flux, and we gave that sum's delta function a Gaussian's standard deviation of 1.1 meV, which is four spacings of the lower half of the modes. The modes have Bose–Einstein statistics, and the structure is frozen at every temperature. Anharmonicity, the long free paths of sound waves, any electrons' heat and a film's interfaces are left out.", "known_error": "It failed its check, and can read far too low. For 17 films of silicon nitride, silicon and carbon at room temperature, it gave a median 0.7 of the measured value, and 0.4 to 1.0 for eight in ten. It told them apart no better than one constant does. Hydrogenated silicon came out at a third of the measured value, and a bulk diamond-like carbon at under a tenth. Three carbon films read 0.8 to 1.5 at room temperature, and 0.4 to 0.9 at 100 K.", "cautions": ["Some of these results are doubtful; see the notes after them."], "at_300_k_w_per_m_k": 0.754, "along_x_y_and_z_at_300_k_w_per_m_k": [0.765, 0.732, 0.765], "by_temperature_w_per_m_k": {"100 K": 0.452, "150 K": 0.595, "200 K": 0.676, "250 K": 0.724, "300 K": 0.754, "400 K": 0.787, "500 K": 0.804, "600 K": 0.813}, "notes_on_the_results": {"cautions": ["In this cell, halving or doubling the Gaussian changes the value at 300 K by 11%.", "In this cell, halving or doubling the Gaussian changes the value at 100 K by 17%."]}}, "run_times": ["r²SCAN+rVV10 relaxation, perturbation theory and Allen–Feldman sums in our DFT code (100 atoms): 1,569 s on 16 vCPUs (AMD EPYC)."]}